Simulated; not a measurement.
{"formula": "ScRh6Al5", "space_group": "Cmmm", "property": "Bader charges", "method": {"name": "r²SCAN, with Bader's analysis of the density", "program": "our DFT code", "known_error": "In our tests on over 100 crystals, our DFT code's and VASP's mean charges of an element differed by 0.01 e in the median, and by about 0.3 e at most, in perchlorates, where our DFT code's match a calculation with all the electrons."}, "notes": ["Sites are numbered by element in the order of the structure's list, and are given only where an element's atoms differ by 0.05 e or more.", "A Bader charge is not an oxidation state: in a salt it's usually smaller, and in an alloy it also counts how the atoms share the space.", "Our own script averages the atoms' charges, and gives any maximum of the density on a bond between two like atoms of a non-metal or metalloid to those atoms.", "Electrons between the atoms, as in an electride, count as an atom's unless the density has a maximum there."], "values": {"mean_charges_e": {"Sc": 1.57, "Rh": -1.91, "Al": 1.98}, "charges_of_unlike_sites_e": {"Al1": 1.97, "Al2": 1.92, "Al3": 2.06}, "mean_basin_volumes_Å3": {"Sc": 8.9, "Rh": 21.3, "Al": 5.5}}, "structure": {"cell": {"a": 4.261, "b": 12.781, "c": 6.047}, "sites": [["Sc", "2a", 0, 0, 0], ["Rh", "4l", 0, 0.5, 0.2594], ["Rh", "8n", 0, 0.1699, 0.2548], ["Al", "2d", 0, 0, 0.5], ["Al", "4i", 0, 0.3321, 0], ["Al", "4j", 0, 0.3344, 0.5]], "relaxed_in": "r²SCAN", "starting_structure": "a calculated one from the Alexandria database"}, "ground_state": {"method": "r²SCAN", "program": "our DFT code", "energy_above_hull_meV_per_atom": 5, "magnetic_order": "none"}, "run_times": {"this_property": ["Our DFT code, r²SCAN single point with Bader charges (12 atoms, 540 k-points): 37 s on 4 vCPUs (AMD EPYC)."]}}